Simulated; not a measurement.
{"fragment": "Ru(C2H4)Cp(CO)2", "formula": "RuC9H9O2", "abbreviations": {"Cp": "cyclopentadienyl, C5H5"}, "face": "Ru(10-11)", "about": "Part of a network of reactions for the thermal atomic layer deposition of Ru on itself. The slab was cut from the crystal at rev-vdW-DF2's lattice (a = 2.711, c = 4.276 Å), and is 6.5 Å thick, with its lowest 50% of atoms held. In rev-vdW-DF2 its surface energy is 10% above that of the lowest face that was tried, (0001). In rev-vdW-DF2's tests of this slab with Cl, CO and an adatom, a finer k-mesh than the energies' moved an energy of adsorption by up to 0.02 eV (1.0%), a wider cell (where the site was the same) by 0.008 eV (0.4%), and more held layers by 0.09 eV (4.8%), where the percentages are of those energies' mean size.", "method": "Plane-wave PAW DFT. rev-vdW-DF2 made the structures and vibrations, from starts that learned potentials proposed, and r²SCAN+rVV10, optB88-vdW and RPBE are single points on those structures. optB88-vdW is close kin to rev-vdW-DF2, so their agreement shows little, and RPBE has no dispersion, so it binds large fragments too weakly. A star marks what is adsorbed. Each fragment is alone in its cell on a clean face, where a film that grows is crowded and rough. Energies are electronic, with no zero-point energy unless they say so. The slab is Ru96, with its lowest 48 atoms held, in a cell of 1.59 nm² by 25 Å, with a dipole correction. Its k-mesh is 2×2 shifted for structures and 2×2 shifted for energies, which are extrapolated from a Gaussian smearing of 0.2 eV. Each energy had a search for lower electronic states. rev-vdW-DF2's also tested for a magnet, and the other methods have spin only where it found one. Free molecules and solids were relaxed in rev-vdW-DF2 too, in cells and meshes of their own, and each method has one cutoff for them and the slab. Atoms count as bonded within 1.22 times the sum of their covalent radii plus 0.1 Å, and hollows of different stacking aren't told apart. Wavenumbers are with the slab held still, so by the reduced mass the stretch of a bond to one of its atoms is too low, by up to about half where that atom is much the lighter.", "search": "The learned potential PET-MAD relaxed 112 starts, which were made by docking it at random sites. It then tried 96 changes to the lowest. Another learned potential relaxed 144 more starts. DFT relaxed 4 of the proposed structures.", "known_errors": ["Against 9 binding energies of H, O and small molecules on Ru, Rh and Ir, derived from measurements, the mean absolute error was 0.33 eV (29% of the mean size) in rev-vdW-DF2, 0.49 (43%) in r²SCAN+rVV10, 0.33 (29%) in optB88-vdW and 0.29 (25%) in RPBE. In rev-vdW-DF2, all of them were too strong. RPBE's error is mostly that of NH₃ and two alkanes, which it binds too weakly or not at all. In rev-vdW-DF2, 7 differences between them of over 0.2 eV (0.61 on average) were 25% off, and 100% had the right sign. So rev-vdW-DF2 missed our pass mark (0.2 eV and 25%, with differences under 50% off and 85% right in sign). Trends between faces are barely tested. No measured case had a halogen, a precursor or a large ligand, or was on Mo or a compound.", "In all 26 whole reactions that were checked against tabulated enthalpies (of metal halides, carbonyls and RuO₄), all four methods put the way from the gaseous precursor to the film too far uphill, by a mean 1.6 to 1.9 eV a molecule (47% to 57% of the mean size). Their spread doesn't show this error, and how it's shared among the steps is unknown.", "A random 75 early fragments were searched again, about three times as hard and from another seed. In rev-vdW-DF2 that found a state over 0.1 eV lower (3% of a mean formation energy) in 6 of them, by at most 0.8 eV. The larger ones among them had had about 50 to 65 starts on PET-MAD, where later ones have 112."], "first_starts_that_became_something_else_on_PET-MAD": {"Ru(C2H4)Cp(CO)* + CO*": 13, "Ru(cyclo[CCHCHCHCH])(C2H4)(CO)2* + H*": 4, "RuCp(CO)2* + C2H4*": 2, "RuCp(CO)* + C2H4* + CO*": 2, "others": 10}, "formation_energy_eV": {"reaction": "Ru(solid) + 9 CH4(g) + 2 H2O(g) → Ru(C2H4)Cp(CO)2* + 15.5 H2(g)", "rev-vdW-DF2": 6.58, "r²SCAN+rVV10": 7.37, "optB88-vdW": 6.57, "RPBE": 10.31, "range": "3.74 eV, 49% of their mean size (0.80 eV without RPBE)", "signs": "agree"}, "in_rev-vdW-DF2": {"bonded": "Ru to 4 Ru; C to 1 Ru (×6); C to 3 Ru", "bonds_to_the_slab_Å": {"Ru1–Ru(s)": [2.63, 2.7, 2.76, 2.81], "C8–Ru(s)": [2.14], "C10–Ru(s)": [2.27], "C12–Ru(s)": [2.22], "C14–Ru(s)": [2.17], "C16–Ru(s)": [2.38], "C18–Ru(s)": [2.04, 2.07, 2.13], "C20–Ru(s)": [2.0]}, "own_bonds_Å": {"Ru1–C2": 2.18, "Ru1–C5": 2.21, "C2–C5": 1.41, "Ru1–C8": 2.51, "Ru1–H9": 2.01, "C8–C10": 1.48, "C10–C12": 1.44, "C12–C14": 1.48, "C8–C16": 1.46, "C14–C16": 1.46, "Ru1–O19": 2.26, "C18–O19": 1.25, "Ru1–C20": 2.02, "C20–O21": 1.19}, "bader_charge_e": -1.01, "bader_charges_e": {"Ru1": 0.54, "C2": -0.13, "C5": -0.12, "C8": -0.17, "C10": -0.11, "C12": -0.12, "C14": -0.12, "C16": -0.13, "C18": 0.39, "O19": -1.08, "C20": 0.7, "O21": -1.11}, "work_function_eV": {"clean": 5.2, "with_it": 4.86}, "d_band_centre_of_the_bonded_atoms_when_clean_eV": -1.37, "largest_move_of_a_slab_atom_Å": 0.13, "wavenumbers_cm-1": "69 87 94 110 116 137 150 163 176 182 221 244 257 271 284 305 353 365 376 387 447 452 456 490 573 577 692 737 742 757 766 811 837 867 887 903 915 919 956 961 999 1025 1077 1184 1187 1194 1240 1264 1317 1335 1409 1411 1470 1741 2561 3004 3035 3041 3080 3083 3083 3101 3123", "poses_and_their_eV_above_it_on_the_structures_mesh": [["Ru to 4 Ru; C to 1 Ru (×6); C to 3 Ru", 0.0], ["Ru to 4 Ru; C to 1 Ru (×6); C to 3 Ru", 0.1]], "structure_Å": "Ru1 0.00 0.00 1.85; C2 0.85 0.30 3.83; H3 0.83 -0.66 4.35; H4 0.36 1.13 4.35; C5 1.87 0.56 2.89; H6 2.64 -0.19 2.70; H7 2.17 1.59 2.67; C8 -2.43 -0.55 2.17; H9 -1.62 -0.40 2.96; C10 -3.16 -1.83 2.18; H11 -2.73 -2.74 2.60; C12 -4.57 -1.56 2.08; H13 -5.34 -2.20 2.50; C14 -4.75 -0.10 1.91; H15 -5.62 0.41 2.33; C16 -3.43 0.50 1.99; H17 -3.27 1.53 2.31; C18 0.81 -2.59 1.30; O19 0.61 -2.10 2.44; C20 -0.63 1.91 2.06; O21 -1.00 2.58 2.98; Ru(s) 1.61 0.30 -0.21; Ru(s) -0.12 -1.78 -0.32; Ru(s) -0.36 2.01 0.08; Ru(s) -2.13 -0.14 0.09; Ru(s) -3.91 -2.27 0.09; Ru(s) -4.78 0.26 -0.23; Ru(s) 2.48 -2.19 0.05; Ru(s) 0.70 -4.27 0.09"}, "doubts": ["Some of these results are doubtful; see the notes after them."], "notes_on_the_results": {"doubts": ["It has a ligand that touches its Ru only by another atom than the usual C, which is 2.77 Å away.", "It has a ring that lies on the slab, and holds its Ru by only one carbon, so it's well on the way to splitting.", "In DFT 2 of its 4 starts didn't stay whole, and the lowest of those became Ru(C2H4)(CO)2* + (Cp)*, so this minimum may be a high and short-lived one, whose energy is no guide to how strongly the face binds it."]}, "run_times": ["a search for a fragment's poses with the learned potential PET-MAD (117 atoms): 2,669 s on 16 vCPUs (Intel Xeon).", "relaxations with a learned potential, and not DFT (117 atoms): 40 s on one shared H100.", "rev-vdW-DF2 relaxation of a slab, 5 runs (96 to 117 atoms): 107 to 687 s each on 16 vCPUs (AMD EPYC, Intel Xeon).", "rev-vdW-DF2 single point on a slab, with a search for lower electronic states, 3 runs (96 to 117 atoms): 45 to 700 s each on 16 vCPUs (AMD EPYC, Intel Xeon).", "r²SCAN+rVV10 single point on a slab, with a search for lower electronic states, 2 runs (96 to 117 atoms): 422 to 509 s each on 16 vCPUs (Intel Xeon).", "optB88-vdW single point on a slab, with a search for lower electronic states, 2 runs (96 to 117 atoms): 58 to 144 s each on 16 vCPUs (AMD EPYC, Intel Xeon).", "RPBE single point on a slab, with a search for lower electronic states, 2 runs (96 to 117 atoms): 39 to 161 s each on 16 vCPUs (AMD EPYC, Intel Xeon).", "rev-vdW-DF2 force constants of an adsorbate by finite differences in the DFT code, 4 runs (117 atoms): 1,083 to 3,526 s each on 16 vCPUs (AMD EPYC, Intel Xeon)."]}